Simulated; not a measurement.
{"formula": "Ti4VPd3", "space_group": "P4/mmm", "property": "magnetic moments under pressure", "method": {"name": "r²SCAN, from cells of slightly less and more volume with the shape and atoms relaxed, at 0 K", "program": "dft", "known_error": "In our tests of r²SCAN on three strongly magnetic metals, the net moment's fall with pressure was within 12% of the measured one in two of them, but three times too small in YFe₂, and in 29 crystals whose d ln m/d ln V was 1 or more, another meta-GGA found no magnetic order in half, and typically differed by a factor of two in the rest."}, "notes": ["The remaining notes are on the crystal's structure and ground state.", "r²SCAN can give a metal moments that are too large, or that the real one lacks, and can choose the wrong order."], "caution": "Some of these results are doubtful; see the notes after them.", "values": {"log_moment_slope_with_log_volume": null, "hydrostatic_bulk_modulus_GPa": null}, "structure": {"cell": {"a": 2.955, "c": 14.151}, "sites": [["Ti", "2g", 0, 0, 0.1154], ["Ti", "2g", 0, 0, 0.3705], ["V", "1c", 0.5, 0.5, 0], ["Pd", "1d", 0.5, 0.5, 0.5], ["Pd", "2h", 0.5, 0.5, 0.2389]], "relaxed_in": "r²SCAN", "starting_structure": "a calculated one from the Alexandria database"}, "ground_state": {"method": "r²SCAN", "program": "dft", "energy_above_hull_meV_per_atom": 44, "magnetic_order": "antiferromagnetic", "kind_of_order_is_decided_in_this_method": false}, "notes_on_the_results": {"notes": ["Under pressure the cell shears or folds, by up to 5.4%, so no slope is given.", "Its elastic constants didn't settle whether the structure is mechanically stable, and these results are for it with its symmetry kept.", "The remaining notes are on the crystal's structure and ground state.", "The magnetic order is undecided, since the lowest states are too close to rank with confidence."]}, "run_times": {"this_property": ["r²SCAN relaxation in a fixed cell, 3 runs (16 atoms, 392 k-points, spin-polarised, 4 steps): 79 to 94 s each on 16 vCPUs (AMD EPYC), summing to 4.2 min."]}}